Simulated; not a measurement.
{"formula": "BaSr3Au3", "space_group": "Cmcm", "property": "relaxed structure and formation energy", "method": {"name": "r²SCAN", "program": "dft", "known_error": "On alloys and other crystals with few anions or none in our tests, it missed measured formation enthalpies by 0.05 eV per atom and volumes by 1.5% on average. Its competing phases and elements may have used any of our builds. Put on one zero, their energies agreed within 0.13 meV per atom in nine of ten, but about one magnetic run in fifty ended in another state."}, "notes": ["A learned potential took the relaxation's first steps, and DFT finished it. No distortion of lower symmetry was looked for, except any that an order of spins or orbitals brings, so the crystal may be unstable against one.", "The values with spin–orbit coupling rest on a further run, with no atom moved. All the others leave it out.", "The hull is built from a list of measured and predicted phases of these elements, in the same method. Most of those were relaxed by a learned potential and then loosely by DFT, which in a few left the potential's cell as it was.", "In our tests the cohesive energies of 22 transition metals missed by 0.4 eV per atom on average, and a compound carries its elements' errors in proportion.", "The states at the Fermi level are averaged over about 0.1 eV.", "A label such as Sr1 counts that element's sites, in the structure's order.", "The formation energy is relative to bcc Ba, fcc Sr (ferromagnetic in r²SCAN, unlike the real metal; the moments lower that metal by about 8 meV per Sr atom) and fcc Au.", "Our list of phases has no other structure of this formula, so none was compared."], "values": {"formation_energy_eV_per_atom": -0.655, "energy_above_hull_meV_per_atom": 74, "cohesive_energy_eV_per_atom": 3.18, "band_gap_eV": 0.0, "states_at_fermi_level_per_eV_per_atom": 0.73, "unenhanced_sommerfeld_coefficient_mJ_per_K2_per_mol_of_atoms": 1.71, "density_g_per_cm3": 6.28, "volume_Å3_per_atom": 37.43, "magnetic_order": "none", "formation_energy_with_spin_orbit_eV_per_atom": -0.648, "band_gap_with_spin_orbit_eV": 0.0, "states_at_fermi_level_with_spin_orbit_per_eV_per_atom": 0.69, "dimensions_of_bonding": 3, "is_polar": false, "nearest_neighbours_Å": {"Sr–Au": 3.1, "Ba–Au": 3.16}, "neighbours": {"Ba": "3 Au (1 at 3.16 and 2 at 3.24 Å)", "Sr1": "5 Au (1 at 3.10, 2 at 3.18 and 2 at 3.21 Å) [square pyramid]", "Sr2": "5 Au at 3.14 to 3.21 Å [square pyramid]", "Au1": "5 Sr (1 at 3.10, 2 at 3.14 and 2 at 3.18 Å) and 1 Ba at 3.16 Å", "Au2": "5 Sr (2 at 3.18, 1 at 3.19 and 2 at 3.21 Å) and 1 Ba at 3.24 Å"}, "lowest_mixture_of_other_formulas": [{"formula": "Ba2Sr3Au4", "space_group": "P2_1/c", "share_of_atoms": 0.643, "formation_energy_eV_per_atom": -0.75, "structure_is_from": "Alexandria"}, {"formula": "Sr3Au2", "space_group": "R-3", "share_of_atoms": 0.357, "formation_energy_eV_per_atom": -0.693, "structure_is_from": "the Materials Project"}], "energy_above_that_mixture_meV_per_atom": 74}, "structure": {"cell": {"a": 12.882, "b": 12.805, "c": 6.353}, "sites": [["Ba", "4c", 0, 0.1289, 0.25], ["Sr", "4c", 0, 0.618, 0.25], ["Sr", "8g", 0.2437, 0.3705, 0.25], ["Au", "4c", 0, 0.376, 0.25], ["Au", "8g", 0.2488, 0.6197, 0.25]], "relaxed_in": "r²SCAN", "before_relaxation": {"source": "a calculated one from the Alexandria database", "space_group": "Cmcm", "cell": {"a": 12.998, "b": 12.883, "c": 6.393}, "sites": [["Ba", "4c", 0, 0.127, 0.25], ["Sr", "4c", 0, 0.619, 0.25], ["Sr", "8g", 0.2433, 0.3707, 0.25], ["Au", "4c", 0, 0.3756, 0.25], ["Au", "8g", 0.248, 0.62, 0.25]]}}, "notes_on_the_results": {"notes": ["No lower state came from starting with parallel spins."]}, "run_times": {"relaxation_and_ground_state": ["The learned potential PET-MAD, first guess at the structure, which DFT may not use (14 atoms): 17 s on 4 vCPUs (AMD EPYC).", "r²SCAN single point, 2 runs (14 atoms): 35 s (64 k-points, light settings) and 49 s (16 k-points, spin-polarised) on 4 vCPUs (Intel Xeon).", "r²SCAN single point, 2 runs (14 atoms, 64 k-points, spin-polarised, light settings): 8 to 32 s each on 16 vCPUs.", "r²SCAN relaxation, 2 runs (14 atoms): 21 s (64 k-points, 5 steps) and 22 s (160 k-points, 2 steps) on 16 vCPUs (Intel Xeon).", "r²SCAN single point with band energies (14 atoms, 90 k-points, bands at 103 k-points): 35 s on 16 vCPUs (Intel Xeon).", "r²SCAN single point with density of states (14 atoms, 54 k-points, 432-point k-mesh for the density of states): 43 s on 16 vCPUs (Intel Xeon).", "r²SCAN+SOC single point with density of states (14 atoms, 54 k-points, 432-point k-mesh for the density of states): 86 s on 16 vCPUs (Intel Xeon).", "Together these used 73 vCPU-minutes."]}}